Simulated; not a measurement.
{"formula": "K3Zn2IrO6", "space_group": "C2/m", "property": "magnetic ground state among collinear orders", "method": {"name": "r²SCAN", "program": "dft", "known_error": "On oxides and halides that come out as metals without a U in our tests, it told rightly whether a magnet has a net moment or is an antiferromagnet in 25 of 44, and gave moments to 32 of 38 that have no magnetic order. Its competing phases and elements may have used any of our builds. Put on one zero, their energies agreed within 0.13 meV per atom in nine of ten, but about one magnetic run in fifty ended in another state."}, "notes": ["The moments are spins alone, and a site's is that within a sphere whose radius is about 0.4 of its atom's shortest bond. That holds only a third to three quarters of a 4d or 5d ion's spin.", "A label such as O1 counts that element's sites, in the structure's order.", "The values with spin–orbit coupling rest on a further run, with no atom moved and the spins started along c. All the others leave it out.", "The ground state's two gaps alone don't show whether spin–orbit coupling has inverted the bands.", "Without a U, r²SCAN can turn an insulating oxide or halide with moments into a metal.", "The magnetic orders were compared without spin–orbit coupling, which is strong on Ir, and can change which is lowest.", "r²SCAN can give a metal moments that are too large, or that the real one lacks, and can choose the wrong order."], "caution": "Some of these results are doubtful; see the notes after them.", "structure": {"cell": {"a": 5.486, "b": 9.52, "c": 6.161, "beta": 107.1}, "sites": [["K", "2a", 0, 0, 0], ["K", "4g", 0, 0.3272, 0], ["Zn", "4h", 0, 0.166, 0.5], ["Ir", "2d", 0, 0.5, 0.5], ["O", "4i", 0.2494, 0, 0.6789], ["O", "8j", 0.2148, 0.3449, 0.6746]], "relaxed_in": "r²SCAN", "starting_structure": "a guess, made by putting other elements into a structure that a learned potential had relaxed, and scaling its cell"}, "values": {"magnetic_order": "antiferromagnetic", "kind_of_order_is_decided_in_this_method": false, "net_moment_μB_per_formula_unit": 0.0, "site_moments_μB": {"Ir": [0.84, -0.84], "O1": [0.12, -0.12], "O2": [0.12, -0.12]}, "with_spin_orbit": {"sizes_of_spin_moments_μB": {"Ir": 0.74}}, "without_it_on_the_same_k_points": {"sizes_of_spin_moments_μB": {"Ir": 0.84}}, "list_of_orders": [{"order": "the ground state's order (spins opposed in none of the Ir–Ir pairs at 5.49 Å, all at 6.16 Å and all at 6.94 Å)", "energy_meV_per_magnetic_atom": -1.2}, {"order": "parallel spins", "energy_meV_per_magnetic_atom": 0}, {"order": "spins opposed in 1/3 of the Ir–Ir pairs at 5.49 Å, half at 6.16 Å and all at 6.94 Å", "energy_meV_per_magnetic_atom": 24}, {"order": "spins opposed in 2/3 of the Ir–Ir pairs at 5.49 Å, none at 6.16 Å and all at 6.94 Å", "energy_meV_per_magnetic_atom": 79}]}, "ground_state": {"method": "r²SCAN", "program": "dft", "energy_above_hull_meV_per_atom": 74}, "notes_on_the_results": {"notes": ["By their coarse meshes of k-points, the list's energies can be several meV off.", "The magnetic order is undecided, since the lowest states are too close to rank with confidence. One of them has a net moment of 2.0 μB per formula unit, and the values are for another. Spins are parallel out to 5.49 Å, and opposed in all of the Ir–Ir pairs at 6.16 Å and in all at 6.94 Å. The spins form alternating (001) layers, 5.9 Å apart.", "This is the lowest state found from eight collinear starts. The list's distances and energies, per Ir, are from rougher runs with fewer k-points, on the structure relaxed from parallel spins. With the full k-points, and relaxed only where that promised a gain, this state lies 1.1 meV per Ir below parallel spins. Relaxing this order promised next to no gain, so its structure is the one to which the parallel start relaxed. The list leaves out further states, from +80 up.", "By the formula's charges, its Ir has four 5d electrons, and in an octahedron spin–orbit coupling usually leaves such an ion with no moment (J = 0). So the real crystal may well have no moments on Ir, and no order of them. In our tests K₂OsBr₆ and Ba₂YIrO₆ kept their moments even with the coupling, though both are really non-magnetic (Warzanowski et al., doi:10.1103/PhysRevB.108.125120, 2023; and Hammerath et al., arXiv:1707.06027, 2017)."]}}